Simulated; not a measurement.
{"material": "β-In₀.₂₅Ga₁.₇₅O₃/β-Al₀.₇₅In₀.₂₅GaO₃ on β-Ga₂O₃(001)", "family": "junctions of β-Ga₂O₃'s alloys", "design": {"substrate": "beta-Ga2O3", "face": "001", "first": "beta-In0.25Ga1.75O3", "second": "beta-Al0.75In0.25GaO3"}, "junction": "β-In₀.₂₅Ga₁.₇₅O₃/β-Al₀.₇₅In₀.₂₅GaO₃ on β-Ga₂O₃(001)", "structure": "β-gallia", "substrate": "β-Ga₂O₃", "face": "(001)", "method": {"program": "dft", "version": "0.2.0 for most permittivities and relaxations of superlattices", "settings": "PAW at 520 eV. Each layer is relaxed in r²SCAN as a strained bulk crystal. Its band edges are those of a dielectric-dependent hybrid, which is PBE0 with its share of exact exchange set once to the inverse of the layer's electronic permittivity in r²SCAN. r²SCAN adds the shifts from a finer k-mesh and from spin–orbit coupling. The potentials at the atoms of an r²SCAN superlattice line up the two layers, whose middles are held while the interfaces relax, and the barriers are the mean of its two interfaces'."}, "check_against_measurements": {"summary": "The barrier for electrons was compared with 10 measured junctions of β-(Al,Ga)₂O₃ on β-Ga₂O₃ (Bhuiyan et al., 2020, 2021 and 2023; Wakabayashi et al., 2018), each a valence offset from photoemission plus measured gaps, with up to 52% Al, which was rounded to eighths. Its mean error was 0.07 eV in a value and 0.12 eV in a change between two junctions, but nine of the ten come from one laboratory and are uncertain by 0.15 to 0.2 eV, and four are on (100), which isn't offered here since its calculated value depends by up to 0.2 eV on where the alloy's cell is cut. The barrier for holes, on which the type of alignment rests, failed its check, and the face's effect, alloys with In or more Al, other substrates and the gaps are unchecked.", "properties": {"barrier for electrons": {"bar": "met", "least_change_taken_as_resolved": "0.2 eV"}}, "failed": {"barrier for holes": "an error in a change of 0.133 eV, against a bar of 0.06 and 0.125 for predicting no change"}}, "warnings": "An alloy is one small ordered cell, the interfaces are undoped, and the atoms don't vibrate. Whether a layer could be grown, or would relax its strain, separate or take another structure, is untested.", "definitions": "The barrier for electrons is the second layer's conduction edge less the first's, and that for holes is the first's valence edge less the second's. Of the four methods, the last is the result, and the only one that the check against measurements speaks of. The substrate only sets the lattice in the plane. Strain is positive under tension, against a lattice that in an alloy is interpolated linearly between calculated ones.", "barriers_from_the_first_layer_into_the_second_eV": {"r²SCAN": {"electrons": 0.548, "holes": -0.134}, "HSE06": {"electrons": 0.509, "holes": -0.121}, "dielectric-dependent hybrid": {"electrons": 0.598, "holes": 0.035}, "that hybrid with spin–orbit coupling": {"electrons": 0.598, "holes": 0.036}}, "calculated_alignment": "between straddling and staggered, as one barrier is under 0.1 eV", "layers": [{"material": "β-In₀.₂₅Ga₁.₇₅O₃", "is_an_ordered_model_of_an_alloy": true, "strains_along_the_cell_vectors_in_the_plane_percent": [-1.46, -1.52], "principal_strains_in_the_plane_percent": [-1.52, -1.46], "strain_along_the_growth_percent": 1.17, "mean_bonds_A": {"In–O": 2.132, "Ga–O": 1.998, "Ga–O in tetrahedra": 1.841}, "electronic_permittivity_r2scan": 3.8, "share_of_exact_exchange": 0.263, "orbitals_of_the_edges_r2scan": {"valence": {"O 2p": 0.981, "Ga 4p": 0.006, "Ga 3d": 0.006}, "conduction": {"O 2s": 0.312, "O 2p": 0.015, "In 5s": 0.109, "Ga 4s": 0.548, "Ga 4p": 0.015}}, "gap_eV": {"r²SCAN": 2.886, "HSE06": 4.015, "dielectric-dependent hybrid": 4.862, "that hybrid with spin–orbit coupling": 4.863}, "structure_before_relaxing_A": {"symbols": ["O", "O", "O", "O", "O", "O", "O", "O", "O", "O", "O", "O", "In", "Ga", "Ga", "Ga", "Ga", "Ga", "Ga", "Ga"], "cell": [[12.254, 0.0, 0.0], [0.0, 3.039, 0.0], [-1.362959, 0.0, 5.754953]], "positions": [[1.871985, 0.0, 0.633045], [7.998985, 1.5195, 0.633045], [5.727704, 0.0, 1.479023], [11.854704, 1.5195, 1.479023], [9.538445, 0.0, 2.514914], [3.411445, 1.5195, 2.514914], [1.352596, 0.0, 3.240038], [7.479596, 1.5195, 3.240038], [5.163338, 0.0, 4.27593], [-0.963662, 1.5195, 4.27593], [9.019057, 0.0, 5.121908], [2.892057, 1.5195, 5.121908], [7.659671, 0.0, 1.807055], [1.532671, 1.5195, 1.807055], [3.23137, 0.0, 3.947898], [9.35837, 1.5195, 3.947898], [10.871733, 0.0, 1.179765], [4.744733, 1.5195, 1.179765], [0.019308, 0.0, 4.575187], [6.146308, 1.5195, 4.575187]]}, "structure_after_relaxing_A": {"symbols": ["O", "O", "O", "O", "O", "O", "O", "O", "O", "O", "O", "O", "In", "Ga", "Ga", "Ga", "Ga", "Ga", "Ga", "Ga"], "cell": [[12.254, 0.0, 0.0], [0.0, 3.039, 0.0], [-1.348804, 0.0, 5.770142]], "positions": [[1.914232, -0.0, 0.655582], [8.081377, 1.5195, 0.494551], [5.555045, -0.0, 1.369079], [11.887179, 1.5195, 1.488186], [9.664921, 0.0, 2.616802], [3.373183, 1.5195, 2.511165], [1.341312, -0.0, 3.234414], [7.525289, 1.5195, 3.375339], [5.130381, -0.0, 4.235739], [-0.883006, 1.5195, 4.35643], [9.134903, -0.0, 5.192233], [2.839735, 1.5195, 5.059643], [7.617232, -0.0, 1.838399], [1.504669, 1.5195, 1.83345], [3.221014, 0.0, 3.899001], [9.467728, 1.5195, 4.037418], [10.899657, -0.0, 1.215373], [4.568241, 1.5195, 1.082777], [0.099043, -0.0, 4.63752], [6.109826, 1.5195, 4.568321]]}}, {"material": "β-Al₀.₇₅In₀.₂₅GaO₃", "is_an_ordered_model_of_an_alloy": true, "strains_along_the_cell_vectors_in_the_plane_percent": [-0.11, 0.07], "principal_strains_in_the_plane_percent": [-0.11, 0.07], "strain_along_the_growth_percent": 0.21, "mean_bonds_A": {"In–O": 2.134, "Al–O": 1.952, "Ga–O in tetrahedra": 1.848}, "electronic_permittivity_r2scan": 3.5, "share_of_exact_exchange": 0.286, "orbitals_of_the_edges_r2scan": {"valence": {"O 2p": 0.982, "Ga 3d": 0.009}, "conduction": {"O 2s": 0.293, "O 2p": 0.071, "In 5s": 0.152, "Al 3s": 0.125, "Ga 4s": 0.345, "Ga 4p": 0.008}}, "gap_eV": {"r²SCAN": 3.299, "HSE06": 4.403, "dielectric-dependent hybrid": 5.495, "that hybrid with spin–orbit coupling": 5.496}, "structure_before_relaxing_A": {"symbols": ["O", "O", "O", "O", "O", "O", "O", "O", "O", "O", "O", "O", "In", "Al", "Al", "Al", "Ga", "Ga", "Ga", "Ga"], "cell": [[12.254, 0.0, 0.0], [0.0, 3.039, 0.0], [-1.343293, 0.0, 5.632885]], "positions": [[1.874148, 0.0, 0.619617], [8.001148, 1.5195, 0.619617], [5.732758, 0.0, 1.447651], [11.859758, 1.5195, 1.447651], [9.547039, 0.0, 2.461571], [3.420039, 1.5195, 2.461571], [1.363668, 0.0, 3.171314], [7.490668, 1.5195, 3.171314], [5.177949, 0.0, 4.185233], [-0.949051, 1.5195, 4.185233], [9.036559, 0.0, 5.013267], [2.909559, 1.5195, 5.013267], [7.665846, 0.0, 1.768726], [1.538846, 1.5195, 1.768726], [3.244861, 0.0, 3.864159], [9.371861, 1.5195, 3.864159], [10.875765, 0.0, 1.154741], [4.748765, 1.5195, 1.154741], [0.034942, 0.0, 4.478143], [6.161942, 1.5195, 4.478143]]}, "structure_after_relaxing_A": {"symbols": ["O", "O", "O", "O", "O", "O", "O", "O", "O", "O", "O", "O", "In", "Al", "Al", "Al", "Ga", "Ga", "Ga", "Ga"], "cell": [[12.254, 0.0, 0.0], [0.0, 3.039, 0.0], [-1.369982, 0.0, 5.64398]], "positions": [[1.860634, -0.0, 0.684577], [8.053417, 1.5195, 0.452719], [5.545358, 0.0, 1.35863], [11.956589, 1.5195, 1.500526], [9.674796, -0.0, 2.593518], [3.307702, 1.5195, 2.451292], [1.361342, 0.0, 3.170781], [7.562105, 1.5195, 3.339282], [5.035509, 0.0, 4.094743], [-0.94252, 1.5195, 4.248225], [9.186538, 0.0, 5.064156], [2.862041, 1.5195, 4.898845], [7.629882, -0.0, 1.793248], [1.511179, 1.5195, 1.809428], [3.173272, 0.0, 3.794444], [9.465097, 1.5195, 3.966608], [10.953146, -0.0, 1.218955], [4.554467, 1.5195, 1.057027], [0.052986, -0.0, 4.530886], [6.03664, 1.5195, 4.411907]]}}], "superlattice": {"thicknesses_A": {"β-Al₀.₇₅In₀.₂₅GaO₃": 14.1, "β-In₀.₂₅Ga₁.₇₅O₃": 14.4}, "atoms_held": [1, 4, 7, 10, 13, 16, 19, 21, 23, 25, 26, 28, 31, 34, 37, 39, 41, 44, 46, 48, 51, 53, 54, 56, 58, 60, 63, 66, 69, 72, 75, 78, 80, 82, 85, 88, 91, 93, 95, 98], "structure_before_relaxing_A": {"symbols": ["O", "O", "O", "O", "O", "O", "O", "O", "O", "O", "O", "O", "O", "O", "O", "O", "O", "O", "O", "O", "O", "O", "O", "O", "O", "O", "O", "O", "O", "O", "In", "In", "In", "Al", "Al", "Al", "Al", "Al", "Al", "Al", "Ga", "Ga", "Ga", "Ga", "Ga", "Ga", "Ga", "Ga", "Ga", "Ga", "O", "O", "O", "O", "O", "O", "O", "O", "O", "O", "O", "O", "O", "O", "O", "O", "O", "O", "O", "O", "O", "O", "O", "O", "O", "O", "O", "O", "O", "O", "In", "In", "Ga", "Ga", "Ga", "Ga", "Ga", "Ga", "Ga", "Ga", "Ga", "Ga", "Ga", "Ga", "Ga", "Ga", "Ga", "Ga", "Ga", "Ga"], "cell": [[12.254, 0.0, 0.0], [0.0, 3.039, 0.0], [5.457035, 0.0, 28.535305]], "positions": [[1.860634, 0.0, 0.684577], [12.744652, 0.0, 6.328557], [11.37467, 0.0, 11.972537], [8.053417, 1.5195, 0.452719], [6.683435, 1.5195, 6.096699], [5.313453, 1.5195, 11.740679], [5.545358, 0.0, 1.35863], [4.175376, 0.0, 7.00261], [2.805394, 0.0, 12.64659], [11.956589, 1.5195, 1.500526], [10.586607, 1.5195, 7.144506], [9.216625, 1.5195, 12.788486], [9.674796, 0.0, 2.593518], [8.304814, 0.0, 8.237498], [6.934832, 0.0, 13.881478], [3.307702, 1.5195, 2.451292], [1.93772, 1.5195, 8.095272], [12.821738, 1.5195, 13.739252], [1.361342, 0.0, 3.170781], [12.24536, 0.0, 8.814761], [7.562105, 1.5195, 3.339282], [6.192123, 1.5195, 8.983262], [5.035509, 0.0, 4.094743], [3.665527, 0.0, 9.738723], [11.31148, 1.5195, 4.248225], [9.941498, 1.5195, 9.892205], [9.186538, 0.0, 5.064156], [7.816556, 0.0, 10.708136], [2.862041, 1.5195, 4.898845], [13.746059, 1.5195, 10.542825], [7.629882, 0.0, 1.793248], [6.2599, 0.0, 7.437228], [4.889918, 0.0, 13.081208], [1.511179, 1.5195, 1.809428], [12.395197, 1.5195, 7.453408], [11.025215, 1.5195, 13.097388], [3.173272, 0.0, 3.794444], [14.05729, 0.0, 9.438424], [9.465097, 1.5195, 3.966608], [8.095115, 1.5195, 9.610588], [10.953146, 0.0, 1.218955], [9.583164, 0.0, 6.862935], [8.213182, 0.0, 12.506915], [4.554467, 1.5195, 1.057027], [3.184485, 1.5195, 6.701007], [14.068503, 1.5195, 12.344987], [12.306986, 0.0, 4.530886], [10.937004, 0.0, 10.174866], [6.03664, 1.5195, 4.411907], [4.666658, 1.5195, 10.055887], [10.068875, 0.0, 17.650603], [8.720071, 0.0, 23.420745], [3.98202, 1.5195, 17.489572], [14.887216, 1.5195, 23.259714], [13.709688, 0.0, 18.3641], [12.360884, 0.0, 24.134242], [7.787822, 1.5195, 18.483207], [6.439018, 1.5195, 24.253349], [5.565564, 0.0, 19.611823], [16.47076, 0.0, 25.381965], [11.527826, 1.5195, 19.506186], [10.179022, 1.5195, 25.276328], [10.844759, 0.0, 14.459293], [9.495955, 0.0, 20.229435], [8.147151, 0.0, 25.999577], [4.774736, 1.5195, 14.600218], [15.679932, 1.5195, 20.37036], [14.331128, 1.5195, 26.140502], [14.633828, 0.0, 15.460618], [13.285024, 0.0, 21.23076], [11.93622, 0.0, 27.000902], [8.620441, 1.5195, 15.581309], [7.271637, 1.5195, 21.351451], [5.922833, 1.5195, 27.121593], [6.38435, 0.0, 16.417112], [5.035546, 0.0, 22.187254], [15.940742, 0.0, 27.957396], [12.343182, 1.5195, 16.284522], [10.994378, 1.5195, 22.054664], [9.645574, 1.5195, 27.824806], [15.771875, 0.0, 18.83342], [14.423071, 0.0, 24.603562], [9.659312, 1.5195, 18.828471], [8.310508, 1.5195, 24.598613], [12.724461, 0.0, 15.12388], [11.375657, 0.0, 20.894022], [10.026853, 0.0, 26.664164], [6.717175, 1.5195, 15.262297], [5.368371, 1.5195, 21.032439], [16.273567, 1.5195, 26.802581], [6.8003, 0.0, 18.210394], [5.451496, 0.0, 23.980536], [12.722884, 1.5195, 18.077798], [11.37408, 1.5195, 23.84794], [9.60249, 0.0, 15.862399], [8.253686, 0.0, 21.632541], [6.904882, 0.0, 27.402683], [3.359273, 1.5195, 15.7932], [14.264469, 1.5195, 21.563342], [12.915665, 1.5195, 27.333484]]}, "structure_after_relaxing_A": {"symbols": ["O", "O", "O", "O", "O", "O", "O", "O", "O", "O", "O", "O", "O", "O", "O", "O", "O", "O", "O", "O", "O", "O", "O", "O", "O", "O", "O", "O", "O", "O", "In", "In", "In", "Al", "Al", "Al", "Al", "Al", "Al", "Al", "Ga", "Ga", "Ga", "Ga", "Ga", "Ga", "Ga", "Ga", "Ga", "Ga", "O", "O", "O", "O", "O", "O", "O", "O", "O", "O", "O", "O", "O", "O", "O", "O", "O", "O", "O", "O", "O", "O", "O", "O", "O", "O", "O", "O", "O", "O", "In", "In", "Ga", "Ga", "Ga", "Ga", "Ga", "Ga", "Ga", "Ga", "Ga", "Ga", "Ga", "Ga", "Ga", "Ga", "Ga", "Ga", "Ga", "Ga"], "cell": [[12.254, 0.0, 0.0], [0.0, 3.039, 0.0], [5.457035, 0.0, 28.535305]], "positions": [[1.861222, 0.0, 0.687775], [12.744652, 0.0, 6.328557], [11.370441, 0.0, 11.971021], [8.080247, 1.5195, 0.455733], [6.683435, 1.5195, 6.096699], [5.304673, 1.5195, 11.746074], [5.553711, 0.0, 1.347759], [4.175376, 0.0, 7.00261], [2.797089, 0.0, 12.655925], [11.95713, 1.5195, 1.490246], [10.586607, 1.5195, 7.144506], [9.211199, 1.5195, 12.785878], [9.677709, 0.0, 2.598986], [8.304814, 0.0, 8.237498], [6.933946, 0.0, 13.857191], [3.308921, 1.5195, 2.456075], [1.93772, 1.5195, 8.095272], [12.821339, 1.5195, 13.724182], [1.360318, 0.0, 3.169461], [12.24536, 0.0, 8.814761], [7.561476, 1.5195, 3.336643], [6.192123, 1.5195, 8.983262], [5.036273, 0.0, 4.089527], [3.665527, 0.0, 9.738723], [11.312601, 1.5195, 4.245539], [9.941498, 1.5195, 9.892205], [9.186538, 0.0, 5.064156], [7.814764, 0.0, 10.702117], [2.862041, 1.5195, 4.898845], [13.747074, 1.5195, 10.540443], [7.637116, 0.0, 1.790615], [6.2599, 0.0, 7.437228], [4.876298, 0.0, 13.089026], [1.512394, 1.5195, 1.806491], [12.395197, 1.5195, 7.453408], [11.018376, 1.5195, 13.098642], [3.17202, 0.0, 3.797362], [14.05729, 0.0, 9.438424], [9.46544, 1.5195, 3.969033], [8.095115, 1.5195, 9.610588], [10.952406, 0.0, 1.224793], [9.583164, 0.0, 6.862935], [8.21811, 0.0, 12.496795], [4.557284, 1.5195, 1.06953], [3.184485, 1.5195, 6.701007], [14.07275, 1.5195, 12.341793], [12.306986, 0.0, 4.530886], [10.937237, 0.0, 10.175688], [6.03664, 1.5195, 4.411907], [4.666932, 1.5195, 10.059797], [10.076279, 0.0, 17.654305], [8.720071, 0.0, 23.420745], [3.976464, 1.5195, 17.490631], [14.887216, 1.5195, 23.259714], [13.709688, 0.0, 18.3641], [12.362225, 0.0, 24.137473], [7.787822, 1.5195, 18.483207], [6.437531, 1.5195, 24.248858], [5.565564, 0.0, 19.611823], [16.473578, 0.0, 25.386067], [11.527826, 1.5195, 19.506186], [10.174434, 1.5195, 25.271973], [10.841766, 0.0, 14.441288], [9.495955, 0.0, 20.229435], [8.140926, 0.0, 25.999227], [4.780732, 1.5195, 14.620919], [15.679932, 1.5195, 20.37036], [14.336763, 1.5195, 26.137612], [14.619457, 0.0, 15.467552], [13.285024, 0.0, 21.23076], [11.921627, 0.0, 26.985754], [8.628709, 1.5195, 15.602743], [7.271637, 1.5195, 21.351451], [5.933092, 1.5195, 27.116974], [6.385226, 0.0, 16.425456], [5.035546, 0.0, 22.187254], [15.965141, 0.0, 27.971107], [12.332376, 1.5195, 16.285132], [10.994378, 1.5195, 22.054664], [9.625305, 1.5195, 27.816571], [15.771875, 0.0, 18.83342], [14.428968, 0.0, 24.601054], [9.659312, 1.5195, 18.828471], [8.304826, 1.5195, 24.596222], [12.711596, 0.0, 15.124494], [11.375657, 0.0, 20.894022], [10.013776, 0.0, 26.652807], [6.727721, 1.5195, 15.277441], [5.368371, 1.5195, 21.032439], [16.284188, 1.5195, 26.808938], [6.802539, 0.0, 18.214872], [5.451496, 0.0, 23.980536], [12.721644, 1.5195, 18.078047], [11.37408, 1.5195, 23.84794], [9.616946, 0.0, 15.862742], [8.253686, 0.0, 21.632541], [6.909624, 0.0, 27.419049], [3.351242, 1.5195, 15.795959], [14.264469, 1.5195, 21.563342], [12.903092, 1.5195, 27.301844]]}}, "run_times": ["r²SCAN relaxation of a strained layer in the DFT code (20 atoms): 48 s on 16 vCPUs (AMD EPYC).", "r²SCAN bands and permittivity of a strained layer in the DFT code (20 atoms): 403 s on 16 vCPUs (AMD EPYC).", "r²SCAN, HSE06, dielectric-dependent hybrid and spin–orbit levels of a strained layer in the DFT code (20 atoms): 144 s on 16 vCPUs (Intel Xeon).", "r²SCAN relaxation of a strained layer in the DFT code (20 atoms): 32 s on 16 vCPUs (AMD EPYC).", "r²SCAN bands and permittivity of a strained layer in the DFT code (20 atoms): 79 s on 16 vCPUs (AMD EPYC).", "r²SCAN, HSE06, dielectric-dependent hybrid and spin–orbit levels of a strained layer in the DFT code (20 atoms): 87 s on 16 vCPUs (AMD EPYC).", "r²SCAN relaxation of the superlattice (100 atoms): 75 s on 16 vCPUs (AMD EPYC)."]}